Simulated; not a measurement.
{"formula": "CsAg2Br2F", "space_group": "P2_1/m", "property": "electric field gradients and quadrupole couplings", "method": {"name": "r²SCAN+rVV10", "program": "dft", "known_error": "In our tests on 74 crystals, 83 quadrupole couplings of various elements lay typically 10% from the measured ones, and within 25% four times in five, though small ones can be far off."}, "notes": ["The gradients are for atoms at rest. Vzz is the tensor's principal value of largest size. A coupling is the size of eQVzz/h, for the isotope's tabulated quadrupole moment Q (Stone, IAEA, INDC(NDS)-0833, 2021). A site's number counts its element's sites in the structure's order.", "The remaining notes are on the crystal's structure and ground state.", "r²SCAN+rVV10 puts Cu's and Ag's filled d levels too high, so such a compound's gap is typically 1 to 2 eV too narrow, and can close."], "caution": "Some of these results are doubtful; see the notes after them.", "structure": {"cell": {"a": 6.961, "b": 6.273, "c": 7.018, "beta": 101.04}, "sites": [["Cs", "2e", 0.1727, 0.25, 0.1617], ["Ag", "4f", 0.3155, 0.5128, 0.6563], ["Br", "2e", 0.6477, 0.25, 0.0192], ["Br", "2e", 0.9918, 0.25, 0.6405], ["F", "2e", 0.4719, 0.25, 0.5001]], "relaxed_in": "r²SCAN+rVV10", "starting_structure": "a calculated one from the Alexandria database"}, "values": {"sites": {"Cs": {"Vzz_1e21_V_per_m2": -4.31, "asymmetry": 1.0, "isotope": "133Cs", "quadrupole_coupling_size_MHz": 0.357, "highest_NQR_line_MHz": 0.068}, "Ag": {"Vzz_1e21_V_per_m2": 7.1, "asymmetry": 0.49}, "Br1": {"Vzz_1e21_V_per_m2": 18.3, "asymmetry": 0.61, "Vzz_axis": "at 34° to its shortest bond (to Ag)", "isotope": "79Br", "quadrupole_coupling_size_MHz": 136, "highest_NQR_line_MHz": 72.2}, "Br2": {"Vzz_1e21_V_per_m2": 15.4, "asymmetry": 0.54, "Vzz_axis": "at 40° to its shortest bond (to Ag)", "isotope": "79Br", "quadrupole_coupling_size_MHz": 115, "highest_NQR_line_MHz": 60.3}, "F": {"Vzz_1e21_V_per_m2": -6.61, "asymmetry": 0.15}}}, "ground_state": {"method": "r²SCAN+rVV10", "program": "dft", "energy_above_hull_meV_per_atom": 35, "magnetic_order": "none"}, "notes_on_the_results": {"notes": ["By Löwdin's projections, Br1's p orbital along the axis of Vzz holds 1.75 electrons, and the two across it 1.83 each on average; Br2's p orbital along the axis of Vzz holds 1.77 electrons, and the two across it 1.83 each on average. These counts move charge from anions to cations, so they compare only between sites with like neighbours, and to about 0.03 electron. In our tests an imbalance of under 0.2 electron followed the gradient poorly.", "Where the asymmetry is near 1, Vzz's sign and axis say little.", "The remaining notes are on the crystal's structure and ground state.", "The crystal's relaxation moved far from the starting structure."]}, "run_times": {"this_property": ["r²SCAN+rVV10 single point with electric field gradients (12 atoms, 126 k-points): 11 s on 16 vCPUs (Intel Xeon).", "r²SCAN+rVV10 single point (12 atoms, 126 k-points): 15 s on 16 vCPUs (Intel Xeon).", "Together these used 6.9 vCPU-minutes."]}}